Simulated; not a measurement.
{"formula": "Sc3Ir2PdAl3", "space_group": "P-62m", "property": "relaxed structure and formation energy", "method": {"name": "r²SCAN", "program": "dft", "known_error": "On alloys and other crystals with few anions or none in our tests, it missed measured formation enthalpies by 0.05 eV per atom and volumes by 1.5% on average. Its competing phases and elements may have used any of our builds. Put on one zero, their energies agreed within 0.13 meV per atom in nine of ten, but about one magnetic run in fifty ended in another state."}, "notes": ["The values with spin–orbit coupling rest on a further run, with no atom moved. All the others leave it out.", "The hull is built from a list of measured and predicted phases of these elements, in the same method. Most of those were relaxed by a learned potential and then loosely by DFT, which in a few left the potential's cell as it was.", "In our tests the cohesive energies of 22 transition metals missed by 0.4 eV per atom on average, and a compound carries its elements' errors in proportion.", "The states at the Fermi level are averaged over about 0.1 eV.", "Our list of phases has no other structure of this formula, so none was compared."], "values": {"formation_energy_eV_per_atom": -0.946, "energy_above_hull_meV_per_atom": 81, "cohesive_energy_eV_per_atom": 5.52, "band_gap_eV": 0.0, "states_at_fermi_level_per_eV_per_atom": 0.6, "unenhanced_sommerfeld_coefficient_mJ_per_K2_per_mol_of_atoms": 1.42, "density_g_per_cm3": 7.59, "volume_Å3_per_atom": 17.17, "magnetic_order": "none", "formation_energy_with_spin_orbit_eV_per_atom": -0.939, "band_gap_with_spin_orbit_eV": 0.0, "states_at_fermi_level_with_spin_orbit_per_eV_per_atom": 0.59, "dimensions_of_bonding": 3, "is_polar": false, "nearest_neighbours_Å": {"Pd–Al": 2.57, "Ir–Al": 2.6, "Sc–Ir": 2.81}, "neighbours": {"Sc": "4 Ir at 2.81 Å, 1 Pd at 2.84 Å, 6 Al (2 at 2.97 and 4 at 3.13 Å) and 4 Sc at 3.56 Å", "Ir": "3 Al at 2.60 Å and 6 Sc at 2.81 Å", "Pd": "6 Al at 2.57 Å and 3 Sc at 2.84 Å", "Al": "2 Pd at 2.57 Å, 2 Ir at 2.60 Å, 6 Sc (2 at 2.97 and 4 at 3.13 Å) and 2 Al at 2.97 Å"}, "shortest_distances_of_other_pairs_Å": {"Ir–Ir": 3.83, "Pd–Pd": 3.83}, "lowest_mixture_of_other_formulas": [{"formula": "Sc6Ir5Al7", "space_group": "P6_3/mcm", "share_of_atoms": 0.75, "formation_energy_eV_per_atom": -1.045, "structure_is_from": "OQMD"}, {"formula": "ScPd2Al", "space_group": "Fm-3m", "share_of_atoms": 0.167, "formation_energy_eV_per_atom": -0.965, "structure_is_from": "the Materials Project"}, {"formula": "Sc2IrPd", "space_group": "Fm-3m", "share_of_atoms": 0.056, "formation_energy_eV_per_atom": -1.041, "structure_is_from": "the Materials Project"}, {"formula": "ScPd", "space_group": "Pm-3m", "share_of_atoms": 0.028, "formation_energy_eV_per_atom": -0.908, "structure_is_from": "the Materials Project"}], "energy_above_that_mixture_meV_per_atom": 81}, "structure": {"cell": {"a": 6.827, "c": 3.828}, "sites": [["Sc", "3f", 0.4153, 0, 0], ["Ir", "2d", "1/3", "2/3", 0.5], ["Pd", "1a", 0, 0, 0], ["Al", "3g", 0.7485, 0, 0.5]], "relaxed_in": "r²SCAN", "before_relaxation": {"source": "a calculated one from the Open Quantum Materials Database", "space_group": "P-62m", "cell": {"a": 6.923, "c": 3.776}, "sites": [["Sc", "3f", 0.4142, 0, 0], ["Ir", "2d", "1/3", "2/3", 0.5], ["Pd", "1a", 0, 0, 0], ["Al", "3g", 0.7452, 0, 0.5]]}}, "notes_on_the_results": {"notes": ["DFT reaches this structure both by itself and after a learned potential has taken the relaxation's first steps. No distortion of lower symmetry was looked for, except any that an order of spins or orbitals brings, so the crystal may be unstable against one.", "The formation energy is relative to hcp Sc (ferromagnetic in r²SCAN, unlike the real metal; the moments lower that metal by about 40 meV per Sc atom), fcc Ir, fcc Pd (ferromagnetic in r²SCAN, unlike the real metal; the moments lower that metal by about 10 meV per Pd atom) and fcc Al.", "No lower state came from starting with parallel or opposed spins."]}, "run_times": {"relaxation_and_ground_state": ["The learned potential PET-MAD, first guess at the structure, which DFT may not use (9 atoms): 14 s on 4 vCPUs (AMD EPYC).", "r²SCAN single point, 12 runs: from 10 s (9 atoms, 250 k-points, light settings) to 34 s (18 atoms, 5×5×5 k-mesh, spin-polarised, light settings) on 4 vCPUs, summing to 3.8 min.", "r²SCAN single point, 3 runs (18 atoms, spin-polarised, light settings): from 20 s (162 k-points) to 23 s (180 k-points) on 16 vCPUs (AMD EPYC), summing to 63 s.", "r²SCAN relaxation, 4 runs (9 atoms): from 18 s (112 k-points, 6 steps) to 30 s (324 k-points, 9 steps) on 4 vCPUs (AMD EPYC), summing to 1.7 min.", "r²SCAN relaxation (9 atoms, 637 k-points, 6 steps): 15 s on 16 vCPUs (AMD EPYC).", "r²SCAN single point with band energies (9 atoms, 360 k-points, bands at 144 k-points): 10 s on 16 vCPUs (AMD EPYC).", "r²SCAN single point with density of states (9 atoms, 200 k-points, 1,600-point k-mesh for the density of states): 16 s on 4 vCPUs (AMD EPYC).", "r²SCAN+SOC single point with density of states (9 atoms, 200 k-points, 1,600-point k-mesh for the density of states): 30 s on 16 vCPUs (AMD EPYC).", "Together these used 55 vCPU-minutes."]}}